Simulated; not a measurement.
{"material": "YSn₃ on GaN(000-1)", "family": "contacts to nitride semiconductors", "design": {"semiconductor": "GaN", "face": "(000-1)", "contact": "YSn3"}, "name": "YSn₃ on GaN(000-1)", "semiconductor": "GaN", "semiconductor_face": "(000-1)", "contact": "YSn3", "contact_structure": "relaxed from COD 4343790", "contact_space_group": "Pm-3m", "spin": "none, so any magnetic order is left out", "terminating_element": null, "segregated_element": null, "method": "Periodic cells of alternating semiconductor and contact, each with two interfaces and its own orientation of the contact, which takes the strain. The learned potential PET-MAD chose each cell's endings and arrangement. Our DFT code then relaxed all but the semiconductor's middle in r²SCAN (PAW, 480 eV). A barrier joins r²SCAN's Fermi level to the bulk's HSE06 band edges through the electrostatic potential in that middle, with spin–orbit coupling in the valence edge. It is the named face's, and the interface energy is the mean of that face's and the opposite one's. The interface energy is against the bulk semiconductor and the strained contact, whose strain energy is the learned potential's, at the chemical potentials given, which are in the middle of any range that is left free, and against the pure element for any added atoms. That with no reservoir has each cell at the potentials that favour it least, of those that the two crystals allow. A relaxation has settled once its forces are under 0.12 eV/Å and the next step promises under 0.03 eV, or once they are under 0.35 eV/Å and two steps have gained under 0.03 eV.", "check_against_measurements": {"summary": "This method failed its comparison with measurements on such contacts. Against published electron barriers of 13 contacts on GaN and AlN, it was 1.16 eV off (root mean square), though studies of n-type and p-type layers differ by more than that among themselves. Within one study, the difference between two contacts was 1.00 eV off, which is worse than the 0.42 eV of predicting none. AlGaN₂, BN, most compounds and interface energies are unchecked. That comparison came before the search was made to favour stoichiometric faces, and a rerun of most of its cases was still worse than predicting none. The calculated gaps of GaN and AlN are 3.15 and 5.61 eV, against a measured 3.43 (Liu et al., MRS Proceedings) and 6.02 (Physical Review B 82, 075208, 2010). So these values are this method's, and aren't known to be a real contact's.", "properties": {}}, "notes": ["with one cell, the barrier is that of the arrangement found, and another search could give a different one", "on this polar face the barrier is rough, as the potential's slope in the semiconductor's middle is followed in a straight line to the face", "every interface is clean and at 0 K; the search lets the outer 3 to 4 Å of each crystal mix, which for a reactive metal can take up most or all of the contact, as that may be only 11 Å thick", "the search is short and can miss the lowest arrangement, and the barriers have no image lowering or band bending", "the k-mesh is shifted to leave out the zone's centre, so states at a band's very edge aren't sampled; a negative barrier means that the Fermi level lies in the band, and its size is rough", "VASP supplied the band edges' small steps from the k-mesh to the true extrema, and the spin–orbit shift", "in choosing the cells, any more or less N than a stoichiometric face has was priced at whichever end of the semiconductor's range of chemical potentials favours it least", "the search could add or remove outer atoms, so the element that meets the contact needn't be the one that usually ends this face"], "caution": "Some of these results are doubtful; see the notes after them.", "electron_barrier_eV": -0.02, "hole_barrier_eV": 3.18, "hse06_band_gap_eV": 3.15, "interface_energy_J_per_m2": 1.24, "interface_energy_with_no_reservoir_J_per_m2": 2.0, "values_are": "means over the cells", "cells_without_a_result": 0, "barrier_standard_error_eV": 0.27, "barrier_standard_error_is": "from the 0.27 eV by which such a contact's cells usually scatter", "chemical_potentials_against_the_elements_eV": {"Ga": -0.65, "N": -0.65, "Y": -1.0, "Sn": -0.33}, "cells": [{"contact_face": "(111)", "contact_strains_percent": [-4.0, -4.0], "area_angstrom2": 35.2, "formula": "Ga36N36Sn14Y8", "electron_barrier_eV": -0.02, "hole_barrier_eV": 3.18, "interface_energy_J_per_m2": 1.24, "rough_electron_barrier_at_the_opposite_face_eV": 2.6, "depth_of_the_deepest_atom_whose_bonding_differs_from_the_bulks_angstrom": 5.2, "k_mesh": [6, 6, 1], "largest_force_eV_per_angstrom": 0.068, "relaxation_settled": true, "thickest_mixed_layer_angstrom": 0.0, "contact_atoms": 22, "contact_atoms_over_3.6_angstrom_from_the_semiconductors": 16, "structure_from_the_learned_potential": {"lattice_angstrom": [[6.377, 0.0, 0.0], [3.188, 5.523, 0.0], [1.735, 3.774, 40.646]], "species": ["Sn", "Sn", "Sn", "Y", "Y", "Sn", "Sn", "Y", "Ga", "Ga", "N", "N", "Ga", "N", "N", "Ga", "Ga", "N", "Ga", "N", "N", "N", "Ga", "Ga", "Ga", "Ga", "Ga", "Ga", "N", "N", "N", "N", "Ga", "Ga", "Ga", "Ga", "N", "N", "N", "N", "Ga", "Ga", "Ga", "Ga", "N", "N", "N", "N", "Ga", "Ga", "Ga", "Ga", "N", "N", "N", "N", "Ga", "Ga", "Ga", "Ga", "N", "N", "N", "N", "Ga", "Ga", "Ga", "Ga", "N", "N", "N", "N", "Ga", "Ga", "Ga", "Ga", "N", "N", "N", "N", "Y", "Y", "Sn", "Sn", "Sn", "Y", "Y", "Sn", "Sn", "Sn", "Sn", "Y", "Sn", "Sn"], "cartesian_positions_angstrom": [[1.459, 1.398, -16.623], [3.126, 4.066, -16.311], [6.18, 4.064, -16.311], [4.645, 1.215, -16.921], [7.85, 3.072, -13.818], [6.198, 0.43, -13.882], [3.134, 0.43, -13.883], [4.659, 3.194, -13.35], [6.217, -0.474, -11.232], [3.104, -0.469, -11.24], [3.093, 3.087, -11.489], [6.196, 3.09, -11.483], [7.832, 2.258, -10.762], [1.474, 0.257, -10.494], [4.661, 0.315, -10.373], [4.638, 2.313, -10.49], [1.47, 0.491, -8.505], [7.818, 2.478, -8.877], [4.688, 0.499, -8.377], [4.634, 2.51, -8.487], [6.258, 5.253, -7.616], [3.105, 5.257, -7.603], [6.349, 3.304, -7.95], [2.887, 3.23, -7.789], [0.009, -0.012, -5.61], [1.638, 2.745, -5.646], [3.135, -0.025, -5.605], [4.787, 2.752, -5.239], [4.761, 0.881, -4.971], [6.402, 3.68, -4.883], [1.581, 0.907, -4.924], [3.204, 3.708, -4.843], [4.783, 0.92, -2.917], [6.377, 3.682, -2.917], [1.594, 0.92, -2.917], [3.188, 3.682, -2.917], [0.0, 0.0, -2.277], [1.594, 2.761, -2.277], [3.188, 0.0, -2.277], [4.783, 2.761, -2.277], [0.0, 0.0, -0.32], [1.594, 2.761, -0.32], [3.188, 0.0, -0.32], [4.783, 2.761, -0.32], [4.783, 0.92, 0.32], [6.377, 3.682, 0.32], [1.594, 0.92, 0.32], [3.188, 3.682, 0.32], [4.783, 0.92, 2.277], [6.377, 3.682, 2.277], [1.594, 0.92, 2.277], [3.188, 3.682, 2.277], [0.0, 0.0, 2.917], [1.594, 2.761, 2.917], [3.188, 0.0, 2.917], [4.783, 2.761, 2.917], [0.001, 0.003, 4.864], [1.591, 2.767, 4.86], [3.189, -0.001, 4.86], [4.788, 2.767, 4.86], [4.78, 0.925, 5.508], [6.377, 3.685, 5.53], [1.598, 0.925, 5.508], [3.189, 3.681, 5.508], [1.622, 0.94, 7.439], [3.189, 3.655, 7.438], [4.755, 0.94, 7.439], [6.377, 3.687, 7.477], [3.188, 5.527, 8.033], [3.188, 0.014, 8.137], [1.602, 2.761, 8.134], [4.774, 2.761, 8.134], [0.0, 0.002, 9.886], [6.378, 5.452, 10.087], [7.903, 2.807, 10.081], [4.853, 2.807, 10.082], [6.378, 3.687, 10.717], [1.576, 0.917, 10.856], [4.802, 0.916, 10.857], [3.189, 3.714, 10.857], [3.189, 1.867, 12.36], [3.188, 5.558, 12.526], [3.193, 3.692, 15.077], [4.749, 1.082, 15.036], [1.631, 1.083, 15.038], [6.381, 3.854, 15.941], [3.196, 5.707, 17.685], [4.765, 2.987, 18.526], [6.385, 5.924, 18.396], [1.633, 2.988, 18.525], [6.381, 3.053, 21.104], [3.191, 3.168, 21.609], [8.019, 5.928, 21.03], [4.738, 5.928, 21.034]]}, "structure_relaxed_in_r2scan": {"lattice_angstrom": [[6.377, 0.0, 0.0], [3.188, 5.523, 0.0], [2.114, 3.443, 40.845]], "species": ["Sn", "Sn", "Sn", "Y", "Y", "Sn", "Sn", "Y", "Ga", "Ga", "N", "N", "Ga", "N", "N", "Ga", "Ga", "N", "Ga", "N", "N", "N", "Ga", "Ga", "Ga", "Ga", "Ga", "Ga", "N", "N", "N", "N", "Ga", "Ga", "Ga", "Ga", "N", "N", "N", "N", "Ga", "Ga", "Ga", "Ga", "N", "N", "N", "N", "Ga", "Ga", "Ga", "Ga", "N", "N", "N", "N", "Ga", "Ga", "Ga", "Ga", "N", "N", "N", "N", "Ga", "Ga", "Ga", "Ga", "N", "N", "N", "N", "Ga", "Ga", "Ga", "Ga", "N", "N", "N", "N", "Y", "Y", "Sn", "Sn", "Sn", "Y", "Y", "Sn", "Sn", "Sn", "Sn", "Y", "Sn", "Sn"], "cartesian_positions_angstrom": [[1.159, 1.441, -16.635], [2.8, 4.039, -16.345], [5.881, 4.032, -16.329], [4.35, 1.237, -16.921], [7.523, 2.998, -13.696], [5.858, 0.432, -13.927], [2.856, 0.406, -13.936], [4.325, 3.22, -13.303], [5.934, -0.494, -11.235], [2.763, -0.485, -11.237], [2.692, 3.046, -11.583], [5.869, 3.067, -11.559], [7.452, 2.293, -10.629], [1.163, 0.282, -10.496], [4.358, 0.26, -10.464], [4.263, 2.255, -10.575], [1.182, 0.516, -8.42], [7.35, 2.497, -8.753], [4.374, 0.5, -8.395], [4.16, 2.488, -8.722], [5.983, 5.264, -7.617], [2.806, 5.266, -7.616], [5.753, 3.214, -7.78], [2.552, 3.212, -7.775], [-0.068, -0.039, -5.567], [1.727, 2.755, -5.523], [3.116, -0.039, -5.564], [4.914, 2.754, -5.52], [4.735, 0.894, -4.907], [6.501, 3.695, -4.818], [1.546, 0.896, -4.905], [3.313, 3.696, -4.816], [4.783, 0.92, -2.917], [6.377, 3.682, -2.917], [1.594, 0.92, -2.917], [3.188, 3.682, -2.917], [0.0, 0.0, -2.277], [1.594, 2.761, -2.277], [3.188, 0.0, -2.277], [4.783, 2.761, -2.277], [0.0, 0.0, -0.32], [1.594, 2.761, -0.32], [3.188, 0.0, -0.32], [4.783, 2.761, -0.32], [4.783, 0.92, 0.32], [6.377, 3.682, 0.32], [1.594, 0.92, 0.32], [3.188, 3.682, 0.32], [4.783, 0.92, 2.277], [6.377, 3.682, 2.277], [1.594, 0.92, 2.277], [3.188, 3.682, 2.277], [0.0, 0.0, 2.917], [1.594, 2.761, 2.917], [3.188, 0.0, 2.917], [4.783, 2.761, 2.917], [-0.002, 0.01, 4.86], [1.589, 2.773, 4.857], [3.186, 0.005, 4.857], [4.784, 2.773, 4.858], [4.778, 0.932, 5.509], [6.375, 3.692, 5.529], [1.594, 0.932, 5.508], [3.186, 3.689, 5.508], [1.61, 0.95, 7.443], [3.178, 3.669, 7.443], [4.748, 0.949, 7.444], [6.368, 3.699, 7.482], [3.179, 5.539, 8.044], [3.177, 0.027, 8.127], [1.593, 2.771, 8.124], [4.764, 2.772, 8.121], [-0.009, 0.02, 9.908], [6.363, 5.477, 10.099], [7.896, 2.818, 10.09], [4.836, 2.822, 10.082], [6.366, 3.705, 10.706], [1.561, 0.936, 10.843], [4.785, 0.938, 10.831], [3.176, 3.728, 10.83], [3.194, 1.905, 12.39], [3.159, 5.579, 12.556], [3.274, 3.684, 15.077], [4.76, 1.143, 15.034], [1.62, 1.07, 15.05], [6.472, 3.899, 15.959], [3.177, 5.659, 17.643], [4.823, 2.955, 18.537], [6.405, 5.834, 18.588], [1.683, 2.884, 18.534], [6.447, 2.828, 21.108], [3.28, 2.904, 21.824], [8.083, 5.656, 21.168], [4.84, 5.688, 21.195]]}}], "notes_on_the_results": {"notes": ["at electron barriers under 0.29 eV the Fermi level is inside r²SCAN's own conduction band, whose electrons may hold the barrier up", "the search could add or remove atoms at the chemical potentials given, as if from a reservoir, and the interface energy includes what that gained; had the two crystals been their only source, with pure elements left over, the same cells would give 2.00 J/m², or less if those elements reacted in turn"]}, "run_times": ["structure search with the learned potential PET-MAD (94 atoms): 459 s on 16 vCPUs (AMD EPYC).", "r²SCAN relaxation in our DFT code (94 atoms): 201 s on 16 vCPUs (Intel Xeon).", "r²SCAN single point in our DFT code (94 atoms): 469 s on 16 vCPUs (Intel Xeon)."]}